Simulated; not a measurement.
{"formula": "ZnGaAlO4", "space_group": "Imma", "property": "surface energy and band edges", "of": {"face": "(0 0 1)", "terminations": ["half a plane of Zn, with 2 O at 0.90 Å beneath it as cut", "half a plane of Zn, with Al2O4 at 1.01 Å beneath it as cut"]}, "method": {"name": "r²SCAN on a slab, with HSE06 for the band edges that are marked so", "program": "dft", "known_error": "In our tests on ten faces, ionisation energies were on average 0.4 eV off in HSE06 and 0.8 in r²SCAN, and up to 1.1 and 1.7 too low (MgO), and seven faces' affinities 0.3 and 0.4 eV off on average, and up to 0.9 and 1.2; the surface energy is untested."}, "notes": ["The band edges are the crystal's own, and leave out the face's states in the gap, which either side may hold.", "The cut leaves half of one plane on each side, and a face that ends in a whole plane can have very different values.", "The slab's two sides differ, so its energy and stress are their means, and any pair of numbers is in the order of the terminations.", "The slab is bare and stoichiometric. A learned potential (PET-OMat) chose its cut and starting positions, from which r²SCAN relaxed it, with its middle held. A reconstruction may have been missed.", "The remaining notes are on the crystal's structure and ground state.", "The gap in r²SCAN is typically 20 to 30% too narrow, by our tests."], "caution": "Some of these results are doubtful; see the notes after them.", "structure": {"cell": {"a": 5.76, "b": 5.835, "c": 8.22}, "sites": [["Zn", "4e", 0, 0.25, 0.6266], ["Ga", "4a", 0, 0, 0], ["Al", "4c", 0.25, 0.25, 0.25], ["O", "8h", 0, 0.0309, 0.2414], ["O", "8i", 0.2298, 0.25, 0.0176]], "relaxed_in": "r²SCAN", "starting_structure": "a calculated one from the Alexandria database", "slab": {"atoms": 140, "thickness_A": 20.5, "surface_cell": {"a": 8.2, "b": 8.2, "gamma": 89.3}}}, "values": {"mean_surface_energy_J_per_m2": 1.53, "ionisation_energy_eV": [6.62, 6.78], "electron_affinity_eV": [2.69, 2.85], "ionisation_energy_hse06_eV": [7.33, 7.53], "electron_affinity_hse06_eV": [2.22, 2.43], "filled_surface_states_above_valence_top_eV": 0.51, "empty_surface_states_below_conduction_bottom_eV": 0.32, "mean_tensile_surface_stress_averaged_over_directions_N_per_m": 0.8, "outer_atoms_move_out_from_slab_middle_A": [{"Zn": -0.59}, {"Zn": -0.56}]}, "ground_state": {"method": "r²SCAN", "program": "dft", "energy_above_hull_meV_per_atom": 8, "magnetic_order": "none"}, "notes_on_the_results": {"notes": ["The surface stress isn't converged with thickness: a thinner slab gives 1.1 N/m.", "The cut breaks 6.0 Al–O (1.91 Å), 6.0 Ga–O (1.99 Å) and 6.0 Zn–O (1.96 to 1.97 Å) bonds per nm², for the two new faces together."]}, "run_times": {"this_property": ["The learned potential PET-OMat, first guess at the structure, which DFT may not use (14 atoms): 7 s on 4 vCPUs (AMD EPYC).", "The learned potential PET-OMat, screening and relaxations of candidate slabs, 3 runs (at most 128 atoms): from 2.1 min (1 face) to 7.6 min (12 faces) on 16 vCPUs, summing to 14 min.", "r²SCAN relaxation in a fixed cell (84 atoms, 4 k-points, cell with vacuum, 5 steps): 4 s on one H100 GPU.", "r²SCAN relaxation in a fixed cell, 5 runs (cell with vacuum): from 24 s (56 atoms, 6 k-points, 6 steps) to 80 s (140 atoms, 4 k-points, 5 steps) on 16 vCPUs (AMD EPYC), summing to 4.3 min.", "r²SCAN single point, 5 runs: from 6 s (28 atoms, 54 k-points) to 50 s (84 atoms, 9 k-points, cell with vacuum) on 4 vCPUs (AMD EPYC), summing to 1.9 min.", "r²SCAN single point, 8 runs (cell with vacuum): from 16 s (84 atoms, 4 k-points) to 84 s (140 atoms, 9 k-points) on 16 vCPUs (AMD EPYC), summing to 5.2 min.", "r²SCAN single point with band energies, 3 runs (cell with vacuum): from 88 s (84 atoms, 12 k-points, bands at 22 k-points) to 3.0 min (140 atoms, 9 k-points, bands at 16 k-points) on 16 vCPUs (AMD EPYC), summing to 6.4 min.", "r²SCAN single point with band energies (14 atoms, 48 k-points, bands at 1 k-point): 7 s on 4 vCPUs (AMD EPYC).", "HSE06 single point with band energies (14 atoms, 48 k-points, bands at 2 k-points): 8 s on 16 vCPUs (AMD EPYC 9R45).", "HSE06 single point, 3 runs (cell with vacuum): from 9.4 min (56 atoms, 6 k-points) to 89 min (84 atoms, 4 k-points) on 16 vCPUs (AMD EPYC), summing to 2.1 h.", "Together these used 42 vCPU-hours and 4 s of an H100.", "These runs were for 3 cuts of its faces together."]}}